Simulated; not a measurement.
{"formula": "BaMn(PO4)2", "space_group": "C2/m", "property": "effective masses", "method": {"name": "r²SCAN+U without spin–orbit coupling or phonons, as the bare bands' conductivity masses, averaged over each edge's carriers at 300 K", "program": "The DFT code and BoltzTraP2 26.3.1"}, "notes": ["A carrier's mass is the harmonic mean over directions.", "The distance to the next band is the least at one k-point, among the states within 0.1 eV of the edge.", "The masses are averaged over magnetic domains.", "The moments are held in their order, which a real crystal may have lost at 300 K. Another order, even of nearly the same energy, can halve or double a heavy mass.", "Values are capped at 50 mₑ. A heavier mass is only rough, and the interpolation's noise can make it far too light.", "These masses can depend strongly on the U, and with the same U two codes differed by a quarter in one of our tests. Real carriers in such a crystal may hop as small polarons, which are left out.", "The remaining notes are on the crystal's structure and ground state.", "In our tests on oxides, the gap in r²SCAN with a U missed measured ones by 0.5 eV on average, and was about as often too wide as too narrow.", "r²SCAN+U can choose the wrong magnetic order, or give one to a crystal that really has none."], "caution": "Some of these results are doubtful; see the notes after them.", "structure": {"cell": {"a": 7.984, "b": 5.127, "c": 7.693, "beta": 95.08}, "sites": [["Ba", "2a", 0, 0, 0], ["Mn", "2c", 0, 0, 0.5], ["P", "4i", 0.3703, 0, 0.6955], ["O", "4i", 0.2313, 0, 0.5466], ["O", "4i", 0.3175, 0, 0.8798], ["O", "8j", 0.0172, 0.2546, 0.3227]], "relaxed_in": "r²SCAN+U (U = 1.7 eV on Mn)", "starting_structure": "a calculated one, made by putting other elements into a structure from the Materials Project or the Crystallography Open Database and relaxing it with the learned potential PET-OMat"}, "values": {"electron_mass_mₑ": 16, "electron_masses_by_direction_mₑ": {"along b": 9.6, "at 40° from a": 14, "at 40° from the normal to the ab plane": "over 50"}, "electron_density_of_states_mass_mₑ": 14, "effective_density_of_conduction_states_at_300_K_per_cm3": 1.3e+21, "distance_to_the_next_conduction_band_of_its_spin_eV": 0.18, "hole_mass_mₑ": 2.6, "hole_masses_by_direction_mₑ": {"along b": 1.3, "at 37° from c": 3.0, "at 37° from the normal to the bc plane": 15}, "hole_density_of_states_mass_mₑ": 3.8, "effective_density_of_valence_states_at_300_K_per_cm3": 1.8e+20, "distance_to_the_next_valence_band_of_its_spin_eV": 0.01}, "ground_state": {"method": "r²SCAN+U", "program": "dft", "energy_above_hull_meV_per_atom": 0, "magnetic_order": "antiferromagnetic"}, "notes_on_the_results": {"notes": ["Electrons: 9.64 mₑ along b, 13.5 at 40° from a and 170 at 40° from the normal to the ab plane, with a harmonic mean of 16.3. Their density-of-states mass, with all bands and valleys, is 14.2 mₑ. At the edge's own wavevector, the next band of its spin lies 0.33 eV higher. Among the states within 0.1 eV of the edge, that vertical distance falls to about 0.18 eV.", "The magnetic cell is twice as large as the crystal's primitive cell. That folds the bands, so the next band can be the same one, brought from another wavevector."], "on_the_method": {"known_error": "We have no test on magnets or on bands as narrow as its electrons', whose masses depend strongly on the functional and the U, and whose real carriers often hop as small polarons."}}, "run_times": {"this_property": ["r²SCAN+U single point with band energies, 5 runs (24 atoms, 128 k-points, spin-polarised): from 30 s (bands at 34 k-points) to 58 s (bands at 295 k-points) on 16 vCPUs, summing to 4.2 min.", "BoltzTraP2, band interpolation and Boltzmann transport (24 atoms, 14 bands, 394 irreducible k-points): 13 s on 4 vCPUs (AMD EPYC).", "Together these used 68 vCPU-minutes."]}}